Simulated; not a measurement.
{"formula": "Li4Th3Sn4", "space_group": "Immm", "property": "band gap", "method": {"name": "HSE06, without phonons or spin–orbit coupling", "program": "dft", "known_error": "In our tests HSE06 closed several narrow gaps, of up to 0.3 eV, and an optical one of 0.75 eV. A zero can also be false where the real crystal has a lower symmetry."}, "values": {"band_gap_eV": 0.0, "band_gap_with_spin_orbit_eV": null}, "structure": {"cell": {"a": 4.716, "b": 7.244, "c": 15.27}, "sites": [["Li", "8l", 0, 0.3148, 0.3283], ["Th", "2a", 0, 0, 0], ["Th", "4j", 0.5, 0, 0.3736], ["Sn", "4h", 0, 0.2013, 0.5], ["Sn", "4i", 0, 0, 0.2157]], "relaxed_in": "r²SCAN", "starting_structure": "a calculated one from the Alexandria database"}, "ground_state": {"method": "r²SCAN", "program": "dft", "energy_above_hull_meV_per_atom": 0, "band_gap_eV": 0.0, "band_gap_with_spin_orbit_eV": 0.0, "magnetic_order": "none"}, "notes_on_the_results": {"notes": ["HSE06 with spin–orbit coupling wasn't run, since so plain a metal would have no gap with it either."]}, "run_times": {"this_property": ["HSE06 single point with band energies (11 atoms, 72 k-points, bands at 8 k-points): 39 s on 16 vCPUs (Intel Xeon)."]}}